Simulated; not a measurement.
{"formula": "CuInSiS4", "space_group": "I-4", "property": "orbital make-up of the electronic states", "method": {"name": "r²SCAN, with Löwdin's projections of the states", "program": "our DFT code", "known_error": "In our tests on 61 crystals, our DFT code and VASP agreed within 0.05 eV on a centre and 1 point on a share nine times in ten, but another choice of orbitals often changes a share by 10 to 60% of itself, and typically moves a centre by 0.1 eV, or by 0.3 for an early metal's d and 0.7 for a metal's p."}, "notes": ["Our DFT code projects the states on free atoms' orbitals, made orthogonal by Löwdin's method, and our own script averages over energy, so counts and shares are approximate.", "A shell's centre is the mean energy of the middle 80% of its filled states, over all its element's atoms, and its marks are the means around their 10% and 90% points. Its count includes its share of the bonds, so a formally empty shell has one too.", "The shares of the highest filled and the lowest empty state are means over any states that are degenerate with them. Those within 0.3 eV can differ, since a flatter band nearby can outweigh that state.", "The rest of the states lies in shells that aren't named, such as most elements' outer s, or in no orbital, as between the atoms. At the lowest empty state it is so large that the named shells are a poor description. Most metals' empty p shells aren't projected on, so their neighbours' counts and shares take in part of that weight.", "These states are calculated without spin–orbit coupling, which would split In 5p.", "The remaining notes are on the crystal's structure and ground state.", "r²SCAN puts Cu's and Ag's filled d levels too high, so such a compound's gap is typically 0.6 to 1.1 eV too narrow, and can close."], "values": {"filled_shells": {"Cu 3d": {"electrons_per_atom": 9.8, "centre_eV": -1.17, "lower_mark_eV": -3.1, "upper_mark_eV": -0.2}, "In 5s": {"electrons_per_atom": 1.0, "centre_eV": -6.77, "lower_mark_eV": -13.5, "upper_mark_eV": -3.2}, "In 5p": {"electrons_per_atom": 1.5, "centre_eV": null, "lower_mark_eV": null, "upper_mark_eV": -1.9}, "Si 3p": {"electrons_per_atom": 2.2, "centre_eV": null, "lower_mark_eV": null, "upper_mark_eV": -3.0}, "S 3p": {"electrons_per_atom": 4.7, "centre_eV": -3.34, "lower_mark_eV": -6.2, "upper_mark_eV": -0.9}}, "shares_within_0.3_eV_of_the_valence_band_top_percent": {"Cu 3d": 55, "S 3p": 40, "In 5p": 1, "Si 3p": 1, "the rest": 4}, "shares_within_0.3_eV_of_the_conduction_band_bottom_percent": {"In 5s": 35, "S 3p": 26, "Cu 3d": 3, "In 5p": 2, "the rest": 34}, "shares_of_the_highest_filled_state_percent": {"S 3p": 51, "Cu 3d": 45, "In 5s": 1, "In 5p": 1, "the rest": 2}, "shares_of_the_lowest_empty_state_percent": {"In 5s": 35, "S 3p": 22, "Cu 3d": 2, "the rest": 40}}, "structure": {"cell": {"a": 5.597, "c": 9.74}, "sites": [["Cu", "2a", 0, 0, 0], ["In", "2b", 0, 0, 0.5], ["Si", "2c", 0, 0.5, 0.25], ["S", "8g", 0.2167, 0.2547, 0.1375]], "relaxed_in": "r²SCAN", "starting_structure": "a calculated one, made by putting other elements into a structure from the Materials Project or the Crystallography Open Database and relaxing it with the learned potential PET-OMat"}, "ground_state": {"method": "r²SCAN", "program": "our DFT code", "energy_above_hull_meV_per_atom": 0, "magnetic_order": "none"}, "notes_on_the_results": {"notes": ["Part of In 5p lies far down, among the s bands, which pull its lower mark down to −14.0 eV, and can pull its centre too, which comes out at −6.21 eV, so neither is given as a value.", "Part of Si 3p lies far down, among the s bands, which pull its lower mark down to −13.4 eV, and can pull its centre too, which comes out at −7.30 eV, so neither is given as a value.", "Energies are from the valence-band top, and states are counted down to −12 eV, or −17 for In 5s, In 5p, Si 3p and S 3p. A shell may have gaps between its marks, so its centre is a mean and needn't be a level. Weight in a distant band can pull a mark far out, and the centre too."]}, "run_times": {"this_property": ["Our DFT code, r²SCAN single point with density of states (7 atoms, 5×5×5 k-mesh, 12×12×12 k-mesh for the density of states): 12 s on 16 vCPUs (AMD EPYC)."]}}